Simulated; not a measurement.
{"formula": "Pd3SnO6", "space_group": "Cmmm", "property": "orbital make-up of the electronic states", "method": {"name": "r²SCAN, with Löwdin's projections of the states", "program": "our DFT code", "known_error": "In our tests on 61 crystals, our DFT code and VASP agreed within 0.05 eV on a centre and 1 point on a share nine times in ten, but another choice of orbitals often changes a share by 10 to 60% of itself, and typically moves a centre by 0.1 eV, or by 0.3 for an early metal's d and 0.7 for a metal's p."}, "notes": ["Our DFT code projects the states on free atoms' orbitals, made orthogonal by Löwdin's method, and our own script averages over energy, so counts and shares are approximate.", "A shell's centre is the mean energy of the middle 80% of its filled states, over all its element's atoms, and its marks are the means around their 10% and 90% points. Its count includes its share of the bonds, so a formally empty shell has one too.", "What a shell has below the lowest energy that is counted, as in the 2s bands of N, O and F, is left out, so its count can be short.", "Energies are from the Fermi level, and states are counted down to −12 eV, or −17 for Sn 5s. A shell may have gaps between its marks, so its centre is a mean and needn't be a level. Weight in a distant band can pull a mark far out, and the centre too.", "Densities of states are of both spins, and are converged to about 5%, except beside narrow peaks and in dips. Those at the Fermi level are averaged over about 0.1 eV, so beside a steep edge they take in its tail.", "The rest of the states lies in shells that aren't named, such as most elements' outer s, or in no orbital, as between the atoms. Most metals' empty p shells aren't projected on, so their neighbours' counts and shares take in part of that weight.", "These states are calculated without spin–orbit coupling, which would split Sn 5p.", "The remaining notes are on the crystal's structure and ground state.", "Without a U, r²SCAN can turn an insulating oxide or halide with moments into a metal.", "r²SCAN can give a metal moments that are too large, or that the real one lacks, and can choose the wrong order."], "structure": {"cell": {"a": 6.995, "b": 10.01, "c": 3.34}, "sites": [["Pd", "2a", 0, 0, 0], ["Pd", "4f", 0.25, 0.25, 0.5], ["Sn", "2b", 0.5, 0, 0], ["O", "4j", 0, 0.3648, 0.5], ["O", "8p", 0.2162, 0.1258, 0]], "relaxed_in": "r²SCAN", "starting_structure": "a calculated one from the Alexandria database"}, "values": {"filled_shells": {"Pd 4d": {"electrons_per_atom": 8.3, "centre_eV": -3.42, "lower_mark_eV": -6.9, "upper_mark_eV": -1.3}, "Sn 5s": {"electrons_per_atom": 0.8, "centre_eV": -7.79, "lower_mark_eV": -9.3, "upper_mark_eV": -2.7}, "Sn 5p": {"electrons_per_atom": 0.9, "centre_eV": -5.67, "lower_mark_eV": -7.7, "upper_mark_eV": -1.7}, "O 2p": {"electrons_per_atom": 4.9, "centre_eV": -5.0, "lower_mark_eV": -7.6, "upper_mark_eV": -2.0}}, "states_at_the_fermi_level_per_eV_per_atom": 0.35, "mean_states_per_eV_per_atom_in_ranges_from_the_fermi_level": {"−1.5 to 0 eV": 0.27, "−0.3 to 0 eV": 0.53, "0 to 0.3 eV": 0.19, "0 to 1.5 eV": 0.36}, "shares_at_the_fermi_level_percent": {"Pd 4d": 50, "O 2p": 40, "Sn 5p": 2, "the rest": 8}, "states_at_the_fermi_level_per_eV_per_atom_of_its_element": {"Pd 4d": 0.58, "Sn 5s": 0.004, "Sn 5p": 0.067, "O 2p": 0.24}}, "ground_state": {"method": "r²SCAN", "program": "our DFT code", "energy_above_hull_meV_per_atom": 114, "magnetic_order": "antiferromagnetic"}, "notes_on_the_results": {"notes": ["Within 1.5 eV of the Fermi level the density of states, per eV and atom and averaged over about 0.1 eV, is highest (0.78) at the lower end of that range. Within 1.5 eV of the Fermi level it is lowest (0.066) at −0.55 eV."]}, "run_times": {"this_property": ["Our DFT code, r²SCAN single point with density of states (20 atoms, 220 k-points, 1,400-point k-mesh for the density of states, spin-polarised): 1.9 min on 16 vCPUs (AMD EPYC)."]}}